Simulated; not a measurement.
{"formula": "Tl2Y2ZrSe6", "space_group": "C2/m", "property": "band gap", "method": {"name": "HSE06, without phonons or spin–orbit coupling, but for the values that name the coupling", "program": "dft", "known_error": "In our tests on 150 semiconductors to which it gave 1 to 4 eV, HSE06 missed the measured gap by 0.3 eV on average, and was up to about 1 eV too narrow in ionic ones."}, "notes": ["The change that spin–orbit coupling makes to the gap is from HSE06 made self-consistent with it.", "In our tests on 16 gaps under 4 eV, HSE06 with the coupling was 0.2 eV narrower than measured on average, and it can be 1 eV narrower in an ionic crystal.", "Coordinates of k are in the reciprocal axes of the conventional cell."], "values": {"band_gap_eV": 1.52, "gap_type": "indirect", "valence_top_at": "zone-boundary point k = (0, 0, 0.5)", "conduction_bottom_at": "zone-boundary point k = (0, 1, 0)", "least_direct_gap_eV": 2.13, "least_direct_gap_at": "zone-boundary point k = (0, 0, 0.5)", "band_gap_with_spin_orbit_eV": 1.46, "least_direct_gap_with_spin_orbit_eV": 2.05}, "structure": {"cell": {"a": 6.987, "b": 12.072, "c": 8.06, "beta": 107.29}, "sites": [["Tl", "4g", 0, 0.1699, 0], ["Y", "4h", 0, 0.3326, 0.5], ["Zr", "2c", 0, 0, 0.5], ["Se", "4i", 0.2482, 0, 0.2957], ["Se", "8j", 0.2299, 0.1581, 0.7036]], "relaxed_in": "r²SCAN+rVV10", "starting_structure": "a calculated one from the Alexandria database"}, "ground_state": {"method": "r²SCAN+rVV10", "program": "dft", "energy_above_hull_meV_per_atom": 18, "band_gap_eV": 1.17, "band_gap_with_spin_orbit_eV": 1.12, "magnetic_order": "none"}, "run_times": {"this_property": ["HSE06 single point with band energies, 2 runs (11 atoms): 8 s (18 k-points, bands at 1 k-point) and 43 s (48 k-points, bands at 5 k-points) on 16 vCPUs.", "HSE06+SOC single point with band energies (11 atoms, 18 k-points, bands at 1 k-point): 99 s on 32 vCPUs (Intel Xeon).", "Together these used 66 vCPU-minutes."]}}